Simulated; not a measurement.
{"formula": "Cu3Al", "space_group": "P4/mmm", "property": "relaxed structure and formation energy", "method": {"name": "r²SCAN", "program": "our DFT code", "known_error": "On alloys and other crystals with few anions or none in our tests, it missed measured formation enthalpies by 0.05 eV per atom and volumes by 1.5% on average. Its competing phases and elements may have used one too. Put on one zero, their energies agreed within 0.13 meV per atom in nine of ten, but about one magnetic run in fifty ended in another state."}, "notes": ["The hull is built from a list of measured and predicted phases of these elements, in the same method. Most of those were relaxed by a learned potential and then loosely by DFT, which in a few left the potential's cell as it was.", "In our tests the cohesive energies of 22 transition metals missed by 0.4 eV per atom on average, and a compound carries its elements' errors in proportion.", "The states at the Fermi level are averaged over about 0.1 eV.", "A label such as Cu1 counts that element's sites, in the structure's order.", "The formation energy is relative to fcc Cu and fcc Al."], "structure": {"cell": {"a": 3.629, "c": 3.667}, "sites": [["Cu", "1a", 0, 0, 0], ["Cu", "2e", 0, 0.5, 0.5], ["Al", "1c", 0.5, 0.5, 0]], "relaxed_in": "r²SCAN", "before_relaxation": {"source": "a calculated one from the Alexandria database", "space_group": "P4/mmm", "cell": {"a": 3.824, "c": 3.427}, "sites": [["Cu", "1a", 0, 0, 0], ["Cu", "2e", 0, 0.5, 0.5], ["Al", "1c", 0.5, 0.5, 0]]}}, "values": {"formation_energy_eV_per_atom": -0.189, "energy_above_hull_meV_per_atom": 11, "cohesive_energy_eV_per_atom": 4.01, "band_gap_eV": 0.0, "states_at_fermi_level_per_eV_per_atom": 0.28, "unenhanced_sommerfeld_coefficient_mJ_per_K2_per_mol_of_atoms": 0.67, "density_g_per_cm3": 7.48, "volume_Å3_per_atom": 12.08, "magnetic_order": "none", "dimensions_of_bonding": 3, "is_polar": false, "nearest_neighbours_Å": {"Cu–Al": 2.57, "Cu–Cu": 2.57}, "neighbours": {"Cu1": "4 Al at 2.57 Å and 8 Cu at 2.58 Å [cuboctahedron]", "Cu2": "8 Cu (4 at 2.57 and 4 at 2.58 Å) and 4 Al at 2.58 Å [cuboctahedron]", "Al": "12 Cu (4 at 2.57 and 8 at 2.58 Å) [cuboctahedron]"}, "shortest_distances_of_other_pairs_Å": {"Al–Al": 3.63}, "lowest_mixture_of_other_formulas": [{"formula": "Cu10Al3", "space_group": "P6_3/m", "share_of_atoms": 0.75, "formation_energy_eV_per_atom": -0.188, "structure_is_by_analogy": true}, {"formula": "Cu9Al4", "space_group": "P-43m", "share_of_atoms": 0.25, "formation_energy_eV_per_atom": -0.23, "structure_is_from": "the Materials Project"}], "energy_above_that_mixture_meV_per_atom": 9}, "measured": ["Measured on Cu3Al (phase not stated): formation enthalpy -16.8 kcal/mol, or -0.182 eV/atom (298 K).", "Measured on Cu3Al (phase not stated): formation enthalpy -16.8 kcal/mol (298 K)."], "repeats": [{"of": "relaxation and ground state", "report": ["VASP relaxed Cu₃Al again in r²SCAN, from our DFT code's structure but with its own starting spins, with VASP's own PAW files and energies of the elements. Our DFT code's values are in brackets.", "It has space group Pm-3m, where our DFT code's has space group P4/mmm (within 0.1 Å of space group Pm-3m).", "Formation energy: −0.191 eV per atom (−0.189).", "Volume: 12.04 Å³ per atom (12.08).", "Gap: 0.00 eV (0.00)."], "run_times": {"this_calculation": ["The learned potential PET-OMat, finite-difference Hessian to precondition DFT's relaxation, 2 runs (4 atoms): 8 to 9 s each on 4 vCPUs (AMD EPYC)."]}}], "notes_on_the_results": {"notes": ["DFT reaches this structure both by itself and after a learned potential has taken the relaxation's first steps. No distortion of lower symmetry was looked for, except any that an order of spins or orbitals brings, so the crystal may be unstable against one.", "The crystal's structure is within 0.1 Å of space group Pm-3m.", "The crystal lies 11 meV per atom above another structure of this formula, one from the Materials Project in space group Pmmn. That structure has a formation energy of −0.199 eV per atom and 12.0 Å³ per atom, and is listed with 8 atoms in its primitive cell. On its own mesh of k-points, that structure's gap is zero in r²SCAN. The Materials Project or the COD lists a sample in that space group.", "No lower state came from starting with parallel spins."]}, "run_times": {"relaxation_and_ground_state": ["The learned potential PET-MAD, first guess at the structure, which DFT may not use (4 atoms): 13 s on 4 vCPUs (AMD EPYC).", "Our DFT code, r²SCAN single point, 5 runs (4 atoms): from 4 s (180 k-points, spin-polarised) to 7 s (640 k-points, spin-polarised, light settings) on 4 vCPUs (AMD EPYC), summing to 26 s.", "Our DFT code, r²SCAN relaxation, 4 runs (4 atoms): from 4 s (288 k-points, 5 steps) to 11 s (768 k-points, 7 steps) on 4 vCPUs (AMD EPYC), summing to 31 s.", "Our DFT code, r²SCAN relaxation (4 atoms, 4,212 k-points, 12 steps): 17 s on 16 vCPUs (AMD EPYC).", "Our DFT code, r²SCAN single point with band energies (4 atoms, 896 k-points, bands at 382 k-points): 5 s on 4 vCPUs (AMD EPYC).", "Together these used 9.5 vCPU-minutes."]}}